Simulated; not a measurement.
{"formula": "Ca2ScInO5", "space_group": "Cmc2_1", "property": "electric field gradients and quadrupole couplings", "method": {"name": "r²SCAN", "program": "dft", "known_error": "In our tests on 74 crystals, 83 quadrupole couplings of various elements lay typically 10% from the measured ones, and within 25% four times in five, though small ones can be far off."}, "notes": ["The gradients are for atoms at rest. Vzz is the tensor's principal value of largest size. A coupling is the size of eQVzz/h, for the isotope's tabulated quadrupole moment Q (Stone, IAEA, INDC(NDS)-0833, 2021). A site's number counts its element's sites in the structure's order.", "Spin–orbit coupling is left out, which can move the gradients at and beside In. In our tests it moved some heavy elements' by next to nothing, and Bi's in Bi₂Se₃ by over half.", "The remaining notes are on the crystal's structure and ground state.", "The gap in r²SCAN is typically 20 to 30% too narrow, by our tests."], "caution": "Some of these results are doubtful; see the notes after them.", "structure": {"cell": {"a": 3.357, "b": 13.071, "c": 11.051}, "sites": [["Ca", "4a", 0, 0.0868, 0], ["Ca", "4a", 0, 0.1494, 0.4036], ["Sc", "4a", 0, 0.4632, 0.2192], ["In", "4a", 0, 0.2352, 0.6558], ["O", "4a", 0, 0.0686, 0.6255], ["O", "4a", 0, 0.2647, 0.0158], ["O", "4a", 0, 0.2973, 0.2769], ["O", "4a", 0, 0.3941, 0.6491], ["O", "4a", 0, 0.4888, 0.8898]], "relaxed_in": "r²SCAN", "starting_structure": "a calculated one from the Alexandria database"}, "values": {"sites": {"Ca1": {"Vzz_1e21_V_per_m2": -2.91, "asymmetry": 0.8, "isotope": "43Ca", "quadrupole_coupling_size_MHz": 2.87, "highest_NQR_line_MHz": 0.572}, "Ca2": {"Vzz_1e21_V_per_m2": 3.22, "asymmetry": 0.58, "isotope": "43Ca", "quadrupole_coupling_size_MHz": 3.18, "highest_NQR_line_MHz": 0.657}, "Sc": {"Vzz_1e21_V_per_m2": 2.26, "asymmetry": 0.84, "isotope": "45Sc", "quadrupole_coupling_size_MHz": 12.0, "highest_NQR_line_MHz": 2.39}, "In": {"Vzz_1e21_V_per_m2": 7.77, "asymmetry": 0.58, "Vzz_axis": "at 83° to its shortest bond (to O)", "isotope": "115In", "quadrupole_coupling_size_MHz": 145, "highest_NQR_line_MHz": 23.5}, "O1": {"Vzz_1e21_V_per_m2": -2.85, "asymmetry": 0.44, "isotope": "17O", "quadrupole_coupling_size_MHz": 1.77, "highest_NQR_line_MHz": 0.512}, "O2": {"Vzz_1e21_V_per_m2": -4.9, "asymmetry": 0.8, "isotope": "17O", "quadrupole_coupling_size_MHz": 3.03, "highest_NQR_line_MHz": 0.828}, "O3": {"Vzz_1e21_V_per_m2": 4.19, "asymmetry": 0.8, "isotope": "17O", "quadrupole_coupling_size_MHz": 2.6, "highest_NQR_line_MHz": 0.71}, "O4": {"Vzz_1e21_V_per_m2": 3.96, "asymmetry": 0.24, "isotope": "17O", "quadrupole_coupling_size_MHz": 2.45, "highest_NQR_line_MHz": 0.728}, "O5": {"Vzz_1e21_V_per_m2": 2.27, "asymmetry": 0.76, "isotope": "17O", "quadrupole_coupling_size_MHz": 1.4, "highest_NQR_line_MHz": 0.386}}}, "ground_state": {"method": "r²SCAN", "program": "dft", "energy_above_hull_meV_per_atom": 105, "magnetic_order": "none"}, "notes_on_the_results": {"notes": ["By Löwdin's projections, In's p orbital along the axis of Vzz holds 0.43 electrons, and the two across it 0.43 each on average. These counts move charge from anions to cations, so they compare only between sites with like neighbours, and to about 0.03 electron. In our tests an imbalance of under 0.2 electron followed the gradient poorly.", "Where the asymmetry is near 1, Vzz's sign and axis say little."]}, "run_times": {"this_property": ["r²SCAN single point with electric field gradients (18 atoms, 180 k-points): 32 s on 4 vCPUs (AMD EPYC).", "r²SCAN single point (18 atoms, 180 k-points): 49 s on 4 vCPUs (AMD EPYC).", "Together these used 5.4 vCPU-minutes."]}}